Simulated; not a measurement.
{"formula": "FePd2Pt", "space_group": "P4/mmm", "property": "optical response and colour of a metal", "method": {"name": "r²SCAN", "program": "dft", "known_error": "In our tests on 21 metals, its reflectance near 633 nm missed the measured one by 4 percentage points in the median, but by 19 to 28 in copper, TiN and AuAl₂, and in an earlier test by 38 in VN."}, "notes": ["The spectrum is that of independent particles, without local fields or spin–orbit coupling. The free electrons' damping isn't calculated, but taken as 0.1 eV. The transitions between bands are smeared by 0.1 eV, and their lifetimes, which would smooth peaks and dips, are left out.", "A reflectance is a flat surface's at normal incidence, and the colour is that of its mirror reflection in daylight. They and ε are means over polarisations. The film is free-standing and has that mean ε, and the sunlight is AM1.5G. The sphere is far smaller than the wavelength, and a value for a range is a mean over photon energy.", "These are the figures of the magnetic order that is given, and can change much with that order. The plasma energy and colour can be far off if the moments are false.", "The lowest plasmon is taken as the first energy at which ε₁ rises through zero with an ε₂ under 2, or under 5 if that zero is sharp. The strongest peak of energy loss can lie far higher. Over 8 eV ε₁ often grazes zero, so the plasmon can be many eV wide, and another zero could have counted. Its energy hasn't been tested against measurement.", "The remaining notes are on the crystal's structure and ground state.", "r²SCAN puts the magnetic metals Cr, Fe and Co too low in energy beside many of their compounds, so one that has been made can seem unstable, most of all where that element is among its competing phases.", "r²SCAN can give a metal moments that are too large, or that the real one lacks, and can choose the wrong order."], "values": {"unscreened_plasma_energy_of_free_electrons_eV": 5.73, "least_unscreened_plasma_energy_over_polarisations_eV": 5.68, "polarisation_of_plasmon_and_onset": "none, as they are those of the mean ε", "lowest_plasmon_eV": 23.28, "interband_onset_eV": null, "reflectance_percent": {"450 nm": 67, "550 nm": 68, "633 nm": 68, "650 nm": 67}, "permittivity_at_633_nm": {"ε1": -11, "ε2": 34}, "interband_ε2": {"0.5 eV": 47, "0.75 eV": 45, "1 eV": 42, "1.25 eV": 43, "1.5 eV": 39, "2 eV": 33, "3 eV": 14, "5 eV": 5.2}, "plasmonic_quality_−ε1/ε2_at_633_nm": 0.31, "colour_CIELAB": {"L*": 86, "a*": 0, "b*": 1, "C*": 1}, "sunlight_absorbed_by_an_opaque_piece_percent": 32, "daylight_through_a_10_nm_film_percent": 14, "width_of_hyperbolic_range_eV": 0.0, "absorption_of_a_small_sphere_in_water_um2_per_um3": {"400 to 700 nm": 11, "700 to 1350 nm": 3.5}, "mean_interband_ε2_from_800_to_2500_nm": 43}, "structure": {"cell": {"a": 3.849, "c": 3.91}, "sites": [["Fe", "1a", 0, 0, 0], ["Pd", "2e", 0, 0.5, 0.5], ["Pt", "1c", 0.5, 0.5, 0]], "relaxed_in": "r²SCAN", "starting_structure": "a calculated one from the Alexandria database"}, "ground_state": {"method": "r²SCAN", "program": "dft", "energy_above_hull_meV_per_atom": 3, "magnetic_order": "ferromagnetic"}, "notes_on_the_results": {"notes": ["The free electrons' plasma energy is 5.73 eV (5.7 across c and 5.8 along c). The mean ε₁ first rises through zero at 8.02 eV, but with an ε₂ of 2.6 that is too damped to count as a plasmon. With such a loss a zero counts only if its width is under a fifth of its energy, and this one's width is 6.39 eV. The lowest zero that is sharp, or has little loss, is the plasmon at 23.28 eV.", "The mean ε₂ of the transitions between bands is already over 1 at 0.3 eV, the lowest energy that is looked at, so no onset is given. A clear window, in which it stays under 1 just above the plasmon, is looked for only where the plasmon lies under 5 eV.", "The absorption of a small sphere of it in water has no strong, clear peak between 0.5 and 5 eV, but rises to 103 μm² per μm³ by 5 eV. The sphere's plasmon needs ε₁ near −3.5 and a small ε₂.", "From 1.43 eV to 1.64 eV, ε₁ is negative for one polarisation and positive for another, and that is the widest of several such stretches. But to count as hyperbolic it has to be larger in size than ε₂ in both, and no such range is 0.05 eV wide. Within that stretch it comes nearest at 1.56 eV, where ε is −8.0 + 39i across c and 2.0 + 39i along c."]}, "run_times": {"this_property": ["r²SCAN single point with independent-particle optics (4 atoms, 3,456 k-points, 39 empty bands, k·p interpolation between the k-points, spin-polarised): 18 min on 4 vCPUs (AMD EPYC)."]}}